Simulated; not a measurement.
{"formula": "TeSeO4", "space_group": "Cc", "property": "point defect", "of": {"defect": "interstitial Te"}, "method": {"name": "r²SCAN supercell at one k-point, searched from several starting structures in PBEsol, corrected for its size, and set against HSE06's band edges", "program": "VASP 6.6.1, with our DFT code for the band edges and the permittivity, and pydefect 0.10.1 for the correction", "known_error": "This sort of defect wasn't checked systematically, but donors' levels deeper than 0.1 eV were 0.4 eV from measured ones on average, and anion vacancies' 0.6 eV; formation energies were 0.5 eV off for Schottky and Frenkel pairs, nearly all in halides, and a like calculation of neutral oxygen vacancies was 0.8 eV off."}, "notes": ["The band edges are HSE06's, by our DFT code, 4.2 eV apart. Aligned by the mean electrostatic potential, HSE06's valence-band top lies 0.49 eV below r²SCAN's, and its conduction-band bottom 0.32 eV above r²SCAN's, whose gap is 3.39 eV with the supercell's settings. These values leave out spin–orbit coupling, which narrows the ground state's gap by 0.13 eV. Unless it is said below, a deep level stays put while those edges move, so its depth changes by that edge's shift.", "Each charge's spin was chosen in PBEsol, at a k-point that splits degenerate levels, so a higher one may be the true one. Only its likeliest places were calculated, so a lower one may have been missed. Only the nearest neighbours are listed, so longer bonds may be left out.", "The remaining notes are on the crystal's structure and ground state.", "The gap in r²SCAN is typically 20 to 30% too narrow, by our tests.", "With spin–orbit coupling a gap in r²SCAN is usually too narrow, so it needn't be nearer the real one than the gap without."], "caution": "Some of these results are doubtful; see the notes after them.", "structure": {"cell": {"a": 8.078, "b": 12.558, "c": 4.462, "beta": 123.4}, "sites": [["Te", "4a", 0, 0.1107, 0], ["Se", "4a", 0.0014, 0.3777, 0.2583], ["O", "4a", 0.1881, 0.3902, 0.1809], ["O", "4a", 0.3146, 0.1068, 0.3123], ["O", "4a", 0.498, 0.4528, 0.885], ["O", "4a", 0.4988, 0.2544, 0.8238]], "relaxed_in": "r²SCAN", "starting_structure": "a measured one from the Crystallography Open Database"}, "values": {"stable_charges": null, "transition_levels": null, "formation_energy_with_fermi_level_at_valence_band_top_eV": null, "formation_energy_with_fermi_level_in_mid_gap_eV": null}, "ground_state": {"method": "r²SCAN", "program": "our DFT code", "energy_above_hull_meV_per_atom": 0, "magnetic_order": "none"}, "notes_on_the_results": {"notes": ["Charges from +4 to −4 were calculated, in a supercell of 60 atoms whose images lie 9.8 Å apart. There, at one mean-value k-point, away from Γ, VASP relaxed 26 defect structures with PBEsol, and then, with r²SCAN, the best at each charge that the defect held. A relaxation stops, often at its first step in the second functional, once it is predicted to gain under 4 meV more in the first or 8 meV in the second, and that gain is counted. One that runs out of steps may have up to 50 meV left. The size correction (after Kumagai and Oba) uses a static permittivity taken as 7 to 165 by axis. In our DFT code's perturbation theory with r²SCAN a polar vibration is too near zero in frequency to fix the permittivity, and that vibration is taken as real and very soft.", "The defect's levels aren't settled, since at a charge of −3 and −4 the whole cell rearranged. Started from the same rearrangement, the perfect supercell gains nothing that matters in PBEsol, so the rearrangement is the defect's own, and reaches too far for this cell.", "The study goes on without counting those runs of the defect, so none of the numbers below is settled. That leaves no calculated state at a charge of −3 and −4, though one there may be stable. It may lie far lower, so any formation energy below may be far too high, and any charge beyond those that were calculated is a guess. As the Fermi level rises through the gap, the defect's charge goes from +4 to +2, then 0, then −2. (+4/+2) lies 1.46 eV above the valence-band top and 2.74 eV below the conduction-band bottom. It takes more than one electron at once (negative U), and there the charge +3 lies 0.44 eV higher. (+2/0) lies 1.89 eV above the valence-band top and 2.30 eV below the conduction-band bottom. It takes more than one electron at once (negative U), and there the charge +1 lies 0.15 eV higher. (0/−2) lies 2.89 eV above the valence-band top and 1.30 eV below the conduction-band bottom. It takes more than one electron at once (negative U), and there the charge −1 lies 0.19 eV higher.", "At a charge of +4, it has 3 O at 1.92 to 1.96 Å, and 5 O atoms have moved 0.6 to 0.8 Å off their sites. At a charge of +2, it has 2 O at 2.01 Å, and 2 O atoms have moved 0.6 to 0.7 Å off their sites. At a charge of 0, it has 1 O at 1.95 Å, and one Se atom has moved 1.1 Å away from it. At a charge of −2, it has 2 Se at 2.70 Å, 6 O at 2.95 to 3.23 Å and 2 Te at 3.10 Å, and 2 O atoms have moved 1.0 Å away from it.", "Formation energy, not settled: 3.54 eV with the Fermi level in mid-gap (−3.15 eV at the valence-band top and 0.94 eV at the conduction-band bottom), under the conditions of growth that favour the defect most, with a chemical potential, counted from the element at 0 K, of −0.98 eV for Te, in equilibrium with elemental Se and solid Te₃SeO₈ from the Materials Project. Under the conditions that favour it least, it costs 0.02 eV more. Where the energy is below zero, the defect would form until it had moved the Fermi level.", "At a charge of +2 the defect can capture an electron from the conduction-band bottom, which frees 2.16 eV. Its luminescence isn't settled, since its levels aren't, so these numbers are only for information. The atoms then rearrange, by 56.8 amu^½ Å in mass-weighted distance, and give 1.42 eV to phonons, so the emission peaks at 0.74 eV. Of that relaxation, 0.29 eV is the correction for the cell's size, mostly for the ions' polarisation beyond it. The motion and its forces are only those within the cell. An atom moves by 1.5 Å or more, so that distance is too long if a like site lies nearer. By the forces that set off that motion, the phonons' mean energy is 34 meV, and so the Huang–Rhys factor is 42. That makes the band 0.52 eV wide at half its height in the cold, and 0.68 eV at 300 K. The two states' parabolas cross 0.10 eV up, which is the classical barrier to capture without light. Any error in HSE06's gap passes into these energies. This capture is at the level (+2/+1), 2.03 eV above the valence-band top and 2.16 eV below the conduction-band bottom. That isn't among the levels above, since the state at a charge of +1 misses being stable by 0.15 eV where it comes nearest. In that state, with one unpaired electron and 57% of the atoms' spin on one Te, it has 1 O at 1.88 Å, and one Se atom has moved 1.1 Å away from it.", "At a charge of +4, −2, −3 and −4 at least one starting structure didn't settle, or rearranged the whole cell, and is left out.", "These further numbers aren't settled. States at a charge of −3 and −4 aren't counted, since the whole cell rearranged. If they are counted, then by r²SCAN's own states, at +4, +3, +2, +1, 0, −1, −2, −3 and −4, (0/−4) lies 1.45 eV below the conduction-band bottom, and the uncounted state at a charge of −3 misses being stable by 0.23 eV.", "The remaining notes are on the crystal's structure and ground state.", "The crystal's structure is within 0.1 Å of space group Ima2.", "The crystal's relaxation began in space group P1 with 12 atoms in the primitive cell, and ended within 0.03 Å of the higher symmetry of space group Cc."]}, "run_times": {"this_property": ["Our DFT code, r²SCAN single point (12 atoms, 45 k-points): 9 s on 4 vCPUs (AMD EPYC).", "Our DFT code, r²SCAN single point (12 atoms, 210 k-points): 10 s on 16 vCPUs (AMD EPYC).", "Our DFT code, HSE06 single point with band energies (12 atoms, 45 k-points, bands at 6 k-points): 77 s on 16 vCPUs (AMD EPYC).", "Our DFT code, r²SCAN single point with band energies (12 atoms, 112 k-points, bands at 4 k-points): 23 s on 4 vCPUs (AMD EPYC).", "Our DFT code, r²SCAN DFPT Γ-point phonons, permittivity and Born charges with their ground state (12 atoms, 45 k-points, 256-point k-mesh for the density and further k-points of its own for the field's response): 62 s on 16 vCPUs (AMD EPYC).", "Our DFT code, r²SCAN DFPT Γ-point phonons with their ground state (12 atoms, 200 k-points): 77 s on 16 vCPUs (AMD EPYC).", "pydefect, finite-size charge corrections, 34 runs: 2 to 4 s each on 4 vCPUs (AMD EPYC), summing to 99 s.", "Its runs, timed or not, include those on the perfect crystal, and any on an element, but not those behind its hull of competing phases."]}}